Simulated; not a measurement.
{"formula": "CuZnV2O7", "space_group": "C2", "property": "relaxed structure and formation energy", "method": {"name": "r²SCAN", "program": "dft", "known_error": "On oxides and halides in our tests, it missed measured formation enthalpies by 0.07 eV per atom and volumes by 1% on average. Its competing phases and elements may have used one too. Put on one zero, their energies agreed within 0.13 meV per atom in nine of ten, but about one magnetic run in fifty ended in another state."}, "notes": ["The hull is built from a list of measured and predicted phases of these elements, in the same method. Most of those were relaxed by a learned potential and then loosely by DFT, which in a few left the potential's cell as it was.", "In our tests the cohesive energies of 22 transition metals missed by 0.4 eV per atom on average, and a compound carries its elements' errors in proportion.", "A label such as V1 counts that element's sites, in the structure's order.", "The formation energy is relative to fcc Cu, hcp Zn, bcc V and O₂ molecules.", "Our list of phases has no other structure of this formula, so none was compared.", "r²SCAN can choose the wrong magnetic order, or give one to a crystal that really has none."], "caution": "Some of these results are doubtful; see the notes after them.", "structure": {"cell": {"a": 7.597, "b": 8.092, "c": 10.089, "beta": 110.5}, "sites": [["Cu", "4c", 0.197, 0, 0.2369], ["Zn", "4c", 0.1636, 0.8539, 0.7289], ["V", "4c", 0.2254, 0.6544, 0.036], ["V", "4c", 0.2387, 0.1866, 0.5435], ["O", "2a", 0, 0.564, 0], ["O", "2b", 0, 0.2428, 0.5], ["O", "4c", 0.1209, 0.8399, 0.3532], ["O", "4c", 0.1133, 0.0309, 0.8508], ["O", "4c", 0.2376, 0.1809, 0.1246], ["O", "4c", 0.2146, 0.6602, 0.6097], ["O", "4c", 0.2239, 0.511, 0.367], ["O", "4c", 0.2717, 0.3368, 0.8885]], "relaxed_in": "r²SCAN", "before_relaxation": {"source": "a calculated one from the Materials Project", "space_group": "C2", "cell": {"a": 7.701, "b": 8.258, "c": 10.232, "beta": 110.43}, "sites": [["Cu", "4c", 0.1881, 0, 0.2344], ["Zn", "4c", 0.172, 0.8528, 0.7302], ["V", "4c", 0.2353, 0.6609, 0.0396], ["V", "4c", 0.2358, 0.1947, 0.5422], ["O", "2a", 0, 0.5951, 0], ["O", "2b", 0, 0.2592, 0.5], ["O", "4c", 0.1144, 0.8414, 0.351], ["O", "4c", 0.1182, 0.0195, 0.8547], ["O", "4c", 0.2218, 0.1814, 0.1203], ["O", "4c", 0.2231, 0.6654, 0.6143], ["O", "4c", 0.2342, 0.5167, 0.3727], ["O", "4c", 0.2389, 0.3384, 0.8729]]}}, "values": {"formation_energy_eV_per_atom": -2.063, "energy_above_hull_meV_per_atom": 3, "cohesive_energy_eV_per_atom": 5.21, "band_gap_eV": 1.28, "gap_is_direct": false, "least_direct_gap_eV": 1.36, "density_g_per_cm3": 3.92, "volume_Å3_per_atom": 13.2, "magnetic_order": "ferromagnetic", "kind_of_order_is_decided_in_this_method": true, "net_moment_μB_per_formula_unit": 1.0, "dimensions_of_bonding": 3, "is_polar": true, "nearest_neighbours_Å": {"V–O": 1.65, "Cu–O": 1.9, "Zn–O": 1.97}, "neighbours": {"Cu": "5 O (4 at 1.90 to 1.97 and 1 at 2.22 Å)", "Zn": "5 O at 1.97 to 2.09 Å [distorted ZnO₅ trigonal bipyramid]", "V1 and V2": "4 O at 1.65 to 1.78 Å [VO₄ tetrahedron]", "O1 and O2": "2 V at 1.77 to 1.78 Å (131 to 150° apart)", "O3, O5 and O6": "1 V at 1.72 to 1.75 Å, 1 Cu at 1.94 to 1.97 Å and 1 Zn at 1.98 to 2.09 Å", "O4": "1 V at 1.68 Å, 1 Zn at 2.01 Å and 1 Cu at 2.22 Å", "O7": "1 V at 1.65 Å and 1 Zn at 1.97 Å (V–O–Zn 143°)", "O8": "1 V at 1.66 Å and 1 Cu at 1.90 Å (V–O–Cu 160°)"}, "shortest_distances_of_other_pairs_Å": {"Cu–Zn": 3.03, "V–V": 3.24, "Cu–V": 3.26, "Zn–V": 3.29}, "lowest_mixture_of_other_formulas": [{"formula": "Cu2V2O7", "space_group": "C2/c", "share_of_atoms": 0.5, "formation_energy_eV_per_atom": -1.888, "structure_is_from": "the Materials Project"}, {"formula": "Zn2V2O7", "space_group": "C2/c", "share_of_atoms": 0.5, "formation_energy_eV_per_atom": -2.244, "structure_is_from": "the Materials Project"}], "energy_above_that_mixture_meV_per_atom": 3}, "notes_on_the_results": {"notes": ["DFT reaches this structure both by itself and after a learned potential has taken the relaxation's first steps. No distortion of lower symmetry was looked for, except any that an order of spins or orbitals brings, so the crystal may be unstable against one.", "The lowest orders that were compared lie within 1 meV per magnetic atom of each other, so in this method the crystal would order only below about 10 K, if at all, unless other pairs of spins couple more strongly.", "Through its 5 O, Cu shares edges with 2 Zn, and corners with 5 V. Through its 5 O, Zn shares edges with 2 Cu, and corners with 5 V. Through its 4 O, V1 shares corners with 3 Cu, 2 Zn and 1 V (V–O–V 131°). Through its 4 O, V2 shares corners with 2 Cu, 3 Zn and 1 V (V–O–V 150°).", "The band gap is indirect, from the zone-boundary point k = (1, 0, −0.5) to a point near k = (0.28, 0, −0.49). Both edges of the gap belong to the minority spin. The least direct gap within one spin lies at a point near k = (0.25, 0, −0.51). Here k is in the reciprocal axes of the conventional cell.", "Without a U, the gap in r²SCAN of a compound with moments on an open d shell can be several times too narrow."]}, "run_times": {"relaxation_and_ground_state": ["The learned potential PET-OMat, first guess at the structure, which DFT may not use (22 atoms): 14 s on 4 vCPUs (Intel Xeon).", "r²SCAN single point, 7 runs (22 atoms): from 14 s (24 k-points, light settings) to 42 s (30 k-points, spin-polarised) on 4 vCPUs (AMD EPYC), summing to 3.5 min.", "r²SCAN single point, 11 runs (spin-polarised): from 11 s (22 atoms, 24 k-points, light settings) to 52 s (44 atoms, 72 k-points) on 16 vCPUs (AMD EPYC), summing to 4.5 min.", "r²SCAN relaxation, 2 runs (22 atoms, spin-polarised): 23 s (24 k-points, 7 steps) and 29 s (30 k-points, 8 steps) on 16 vCPUs (AMD EPYC).", "r²SCAN single point with band energies, 2 runs (22 atoms, 144 k-points, spin-polarised): 49 s (bands at 32 k-points) and 63 s (bands at 92 k-points) on 16 vCPUs (AMD EPYC).", "Together these used 2.2 vCPU-hours."]}}